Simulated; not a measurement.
{"formula": "C8H4ClNO2", "space_group": "Pna2_1", "property": "Bader charges", "method": {"name": "r²SCAN+rVV10, with Bader's analysis of the density", "program": "our DFT code", "known_error": "In our tests on over 100 crystals, our DFT code's and VASP's mean charges of an element differed by 0.01 e in the median, and by about 0.3 e at most, in perchlorates, where our DFT code's match a calculation with all the electrons."}, "notes": ["Sites are numbered by element in the order of the structure's list, and are given only where an element's atoms differ by 0.05 e or more.", "A Bader charge is not an oxidation state: in a salt it's usually smaller, and in an alloy it also counts how the atoms share the space.", "Our own script averages the atoms' charges, and gives any maximum of the density on a bond between two like atoms of a non-metal or metalloid to those atoms."], "caution": "The crystal's structure or ground state is in some doubt; see the notes after the results.", "structure": {"cell": {"a": 24.754, "b": 5.541, "c": 4.966}, "sites": [["C", "4a", 0.036, 0.1874, 0.0047], ["C", "4a", 0.0744, 0.9632, 1], ["C", "4a", 0.0957, 0.2308, 0.6609], ["C", "4a", 0.1113, 0.0104, 0.776], ["C", "4a", 0.1233, 0.3276, 0.444], ["C", "4a", 0.1542, 0.8784, 0.6737], ["C", "4a", 0.1667, 0.1957, 0.3416], ["C", "4a", 0.1811, -0.0262, 0.4523], ["H", "4a", 0.0329, 0.4881, 0.7441], ["H", "4a", 0.1116, 0.4978, 0.3537], ["H", "4a", 0.1663, 0.708, 0.7621], ["H", "4a", 0.1894, 0.2652, 0.1724], ["O", "4a", 0.0008, 0.2258, 0.1708], ["O", "4a", 0.0717, 0.7969, 0.1563], ["N", "4a", 0.0515, 0.3294, 0.7968], ["Cl", "4a", 0.233, 0.811, 0.3013]], "relaxed_in": "r²SCAN+rVV10", "starting_structure": "a measured one from the Crystallography Open Database"}, "values": {"mean_charges_e": {"C": 0.39, "H": 0.22, "O": -1.19, "N": -1.34, "Cl": -0.26}, "charges_of_unlike_sites_e": {"C1": 1.55, "C2": 1.09, "C3": 0.38, "C4": 0.0, "C5": 0.0, "C6": 0.03, "C7": 0.0, "C8": 0.06, "H1": 0.53, "H2": 0.14, "H3": 0.1, "H4": 0.1}, "mean_basin_volumes_Å3": {"C": 8.8, "H": 5.3, "O": 17.0, "N": 14.1, "Cl": 30.1}}, "ground_state": {"method": "r²SCAN+rVV10", "program": "our DFT code", "energy_above_hull_meV_per_atom": 297, "magnetic_order": "none"}, "notes_on_the_results": {"notes": ["The remaining notes are on the crystal's structure and ground state.", "The crystal's relaxation moved far from the starting structure.", "Its volume ends 7% smaller than in the measured structure from which it began. The calculation leaves out thermal and zero-point expansion.", "In our tests on crystals of molecules, so narrow a gap in r²SCAN+rVV10 was typically 25 to 40% narrower than HSE06's, which may itself be too narrow."]}, "run_times": {"this_property": ["Our DFT code, r²SCAN+rVV10 single point with Bader charges (64 atoms, 60 k-points): 61 s on 16 vCPUs (Intel Xeon)."]}}